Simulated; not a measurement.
{"formula": "BaPtSeO6", "space_group": "P312", "property": "refractive index and optical absorption", "method": {"name": "r²SCAN by independent particles, moved to HSE06's gap, without excitons, local fields, phonons or spin–orbit coupling", "program": "dft", "known_error": "In our tests on 54 crystals with direct gaps over 1.2 eV, it missed the refractive index measured below the gap by 3% on average, while Abbe numbers were about a quarter too high, and absorption near the edge was often only half the measured."}, "notes": ["If p, d or f levels of Pt form a band edge, spin–orbit coupling mixes them, which can brighten a weak or forbidden transition, though not one that parity forbids, and can shrink the spread between polarisations.", "If this gap lies between the filled and the empty d levels of Pt, excitations within that shell can absorb light far below it.", "The onsets share the error of HSE06's gap. We have no test on such crystals, and in our tests on nine compounds of Pd, Pt or Ir without moments, none an oxide, fluoride or chloride, HSE06 missed the measured gap by 0.3 eV on average, either way.", "Coordinates of k are in the reciprocal axes of the conventional cell.", "The remaining notes are on the crystal's structure and ground state.", "In our tests on compounds of Rh, Ir, Pd, Pt or Au with oxygen or a halogen, the gap in r²SCAN was typically 30 to 50% narrower than HSE06's, which may itself be too wide.", "With spin–orbit coupling a gap in r²SCAN is usually too narrow, so it needn't be nearer the real one than the gap without."], "caution": "Some of these results are doubtful; see the notes after them.", "structure": {"cell": {"a": 5.087, "c": 5.807}, "sites": [["Ba", "1a", 0, 0, 0], ["Pt", "1d", "1/3", "2/3", 0.5], ["Se", "1f", "2/3", "1/3", 0.5], ["O", "6l", 0.3854, 0.027, 0.679]], "relaxed_in": "r²SCAN", "starting_structure": "a calculated one from the Alexandria database"}, "values": {"refractive_index_at_long_wavelengths": 2.05, "electronic_permittivity": 4.22, "refractive_index_at_589_nm": 2.12, "refractive_index_at_589_nm_by_polarisation": {"across c": 2.18, "along c": 1.98}, "birefringence_at_long_wavelengths": 0.173, "birefringence_at_589_nm": 0.203, "abbe_number": 23, "onset_of_direct_absorption_at_1_per_μm_eV": 4.0, "onset_above_band_gap_eV": 0.15, "onset_of_direct_absorption_at_10_per_μm_eV": 4.31, "direct_absorption_at_589_nm_per_μm": 0, "efficiency_of_an_ideal_solar_cell_0.5_μm_thick_by_direct_absorption_percent": 0.1}, "ground_state": {"method": "r²SCAN", "program": "dft", "energy_above_hull_meV_per_atom": 122, "magnetic_order": "none"}, "notes_on_the_results": {"notes": ["Every transition is moved up by 1.30 eV, which makes the least direct gap 3.86 eV, as in HSE06. That is also its band gap.", "The transition across r²SCAN's least direct gap, at a point near k = (0.34, 0.33, 0.1), is weak: its Kane energy 2|p|²/m is 0.06 eV, as a mean over polarisations (0.00 across c and 0.19 along c). The first transition at that point whose mean Kane energy is 1 eV or more lies 1.76 eV higher.", "Some polarisation reaches 1 per μm at 3.88 eV, and at 4.08 eV all of them do, a spread of 0.20 eV. By axis, it is first reached at 4.08 eV across c and 3.88 eV along c.", "Up to 11 eV, the mean ε₂, smoothed by 0.1 eV, has peaks of 3.9 at 4.8 eV, 6.3 at 6.3 eV and 4.3 at 7.2 eV.", "Spin–orbit coupling, which is left out, narrows the least direct gap by 0.25 eV, and may move the onsets by as much."]}, "run_times": {"this_property": ["HSE06 single point with band energies (9 atoms, 81 k-points, bands at 5 k-points): 25 s on 16 vCPUs (AMD EPYC).", "r²SCAN single point with independent-particle optics, 2 runs (9 atoms, 150 k-points): 15 s (1 k-point for the optics, 25 empty bands) and 11 min (39 empty bands, k·p interpolation between the k-points) on 4 vCPUs (AMD EPYC).", "Together these used 53 vCPU-minutes."]}}